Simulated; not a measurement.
{"formula": "Ag3In2SbSe6", "space_group": "P-3m1", "property": "relaxed structure and formation energy", "method": {"name": "r²SCAN", "program": "dft", "known_error": "On compounds other than oxides and halides in our tests, it missed measured formation enthalpies by 0.06 eV per atom and volumes by 1.6% on average. Its competing phases and elements may have used any of our builds. Put on one zero, their energies agreed within 0.13 meV per atom in nine of ten, but about one magnetic run in fifty ended in another state."}, "notes": ["A learned potential took the relaxation's first steps, and DFT finished it. No distortion of lower symmetry was looked for, except any that an order of spins or orbitals brings, so the crystal may be unstable against one.", "The values with spin–orbit coupling rest on a further run, with no atom moved. All the others leave it out.", "The hull is built from a list of measured and predicted phases of these elements, in the same method. Most of those were relaxed by a learned potential and then loosely by DFT, which in a few left the potential's cell as it was.", "In our tests the cohesive energies of 22 transition metals missed by 0.4 eV per atom on average, and a compound carries its elements' errors in proportion.", "The states at the Fermi level are averaged over about 0.1 eV.", "A label such as Ag1 counts that element's sites, in the structure's order.", "Our list of phases has no other structure of this formula, so none was compared.", "The relaxed crystal is itself among the listed phases, one from the Materials Project."], "values": {"formation_energy_eV_per_atom": -0.389, "energy_above_hull_meV_per_atom": 49, "cohesive_energy_eV_per_atom": 2.98, "band_gap_eV": 0.0, "states_at_fermi_level_per_eV_per_atom": 0.14, "unenhanced_sommerfeld_coefficient_mJ_per_K2_per_mol_of_atoms": 0.32, "density_g_per_cm3": 6.94, "volume_Å3_per_atom": 22.91, "magnetic_order": "none", "formation_energy_with_spin_orbit_eV_per_atom": -0.385, "band_gap_with_spin_orbit_eV": 0.0, "states_at_fermi_level_with_spin_orbit_per_eV_per_atom": 0.14, "dimensions_of_bonding": 3, "is_polar": false, "nearest_neighbours_Å": {"In–Se": 2.79, "Ag–Se": 2.83, "Sb–Se": 2.87}, "neighbours": {"Ag1": "6 Se at 2.88 Å [AgSe₆ octahedron]", "Ag2": "6 Se (3 at 2.83 and 3 at 2.86 Å) [AgSe₆ octahedron]", "In": "6 Se (3 at 2.79 and 3 at 2.81 Å) [InSe₆ octahedron]", "Sb": "6 Se at 2.87 Å [SbSe₆ octahedron]", "Se1": "3 In at 2.81 Å and 3 Ag at 2.83 Å", "Se2": "3 In at 2.79 Å and 3 Ag at 2.88 Å", "Se3": "3 Ag at 2.86 Å and 3 Sb at 2.87 Å"}, "shortest_distances_of_other_pairs_Å": {"Ag–In": 3.99, "Ag–Ag": 4.0, "In–In": 4.0, "Sb–Sb": 4.0}, "lowest_mixture_of_other_formulas": [{"formula": "AgInSe2", "space_group": "I-42d", "share_of_atoms": 0.667, "formation_energy_eV_per_atom": -0.536, "structure_is_from": "the Materials Project"}, {"formula": "AgSbSe2", "space_group": "C2/c", "share_of_atoms": 0.333, "formation_energy_eV_per_atom": -0.242, "structure_is_by_analogy": true}], "energy_above_that_mixture_meV_per_atom": 49}, "structure": {"cell": {"a": 3.997, "c": 19.867}, "sites": [["Ag", "1a", 0, 0, 0], ["Ag", "2d", "1/3", "2/3", 0.3287], ["In", "2d", "1/3", "2/3", 0.8349], ["Sb", "1b", 0, 0, 0.5], ["Se", "2c", 0, 0, 0.2462], ["Se", "2d", "1/3", "2/3", 0.0863], ["Se", "2d", "1/3", "2/3", 0.5862]], "relaxed_in": "r²SCAN", "before_relaxation": {"source": "a calculated one from the Alexandria database", "space_group": "P-3m1", "cell": {"a": 4.03, "c": 19.981}, "sites": [["Ag", "1a", 0, 0, 0], ["Ag", "2d", "1/3", "2/3", 0.3289], ["In", "2d", "1/3", "2/3", 0.8346], ["Sb", "1b", 0, 0, 0.5], ["Se", "2c", 0, 0, 0.2481], ["Se", "2d", "1/3", "2/3", 0.0861], ["Se", "2d", "1/3", "2/3", 0.586]]}}, "notes_on_the_results": {"notes": ["Through its 6 Se, Ag1 shares edges with 6 Ag and 6 In, and corners with 6 In. Through its 6 Se, Ag2 shares edges with 6 Ag, 3 In and 3 Sb, and corners with 3 In and 3 Sb. Through its 6 Se, In shares edges with 6 Ag and 6 In, and corners with 6 Ag. Through its 6 Se, Sb shares edges with 6 Ag and 6 Sb, and corners with 6 Ag.", "The formation energy is relative to fcc Ag, tetragonal In, rhombohedral Sb and trigonal Se.", "No lower state came from starting with parallel spins."]}, "run_times": {"relaxation_and_ground_state": ["The learned potential PET-MAD, first guess at the structure, which DFT may not use (12 atoms): 11 s on 4 vCPUs (AMD EPYC).", "r²SCAN single point, 4 runs (12 atoms): from 9 s (36 k-points, spin-polarised) to 25 s (144 k-points, spin-polarised, light settings) on 4 vCPUs (Intel Xeon), summing to 61 s.", "r²SCAN single point (12 atoms, 441 k-points): 12 s on 16 vCPUs (Intel Xeon).", "r²SCAN relaxation (12 atoms, 200 k-points, 5 steps): 18 s on 16 vCPUs (Intel Xeon).", "r²SCAN single point with band energies (12 atoms, 200 k-points, bands at 115 k-points): 18 s on 16 vCPUs (Intel Xeon).", "r²SCAN single point with density of states (12 atoms, 144 k-points, 1,152-point k-mesh for the density of states): 18 s on 16 vCPUs (Intel Xeon).", "r²SCAN+SOC single point with density of states (12 atoms, 144 k-points, 1,152-point k-mesh for the density of states): 57 s on 16 vCPUs (Intel Xeon).", "Together these used 38 vCPU-minutes."]}}